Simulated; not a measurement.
{"formula": "SrS2", "space_group": "C2/c", "property": "band gap", "method": {"name": "HSE06, without phonons or spin–orbit coupling, but for the values that name the coupling", "program": "dft", "known_error": "In our tests on 150 semiconductors to which it gave 1 to 4 eV, HSE06 missed the measured gap by 0.3 eV on average, and was up to about 1 eV too narrow in ionic ones."}, "notes": ["Coordinates of k are in the reciprocal axes of the conventional cell."], "caution": "The crystal's structure or ground state is in some doubt; see the notes after the results.", "structure": {"cell": {"a": 9.04, "b": 4.529, "c": 8.411, "beta": 118.46}, "sites": [["Sr", "4e", 0, 0.1357, 0.25], ["S", "8f", 0.1605, 0.3641, 0.0247]], "relaxed_in": "r²SCAN+rVV10", "starting_structure": "a calculated one from the Alexandria database"}, "values": {"band_gap_eV": 2.48, "gap_type": "indirect, but nearly direct", "valence_top_at": "zone-boundary point k = (0.5, 0.5, −0.5)", "conduction_bottom_at": "zone-boundary point k = (1, 0, 0)", "least_direct_gap_eV": 2.51, "least_direct_gap_at": "zone-boundary point k = (0.5, 0.5, −0.5)", "band_gap_with_spin_orbit_eV": 2.48}, "measured": ["Measured on SrS2 (C2/c): band gap 2.47 eV (nanostructure, diffuse reflectance)."], "ground_state": {"method": "r²SCAN+rVV10", "program": "dft", "energy_above_hull_meV_per_atom": 18, "band_gap_eV": 1.71, "magnetic_order": "none"}, "notes_on_the_results": {"notes": ["Spin–orbit coupling doesn't change the gap in r²SCAN on this structure, and so is taken not to change HSE06's.", "The remaining notes are on the crystal's structure and ground state.", "Another structure of this formula, a measured one (COD 2107167) in space group I4/mcm, lies 14 meV per atom below the crystal."]}, "run_times": {"this_property": ["HSE06 single point with band energies, 2 runs (6 atoms, 60 k-points): 9 s (bands at 1 k-point) and 11 s (bands at 4 k-points) on 16 vCPUs (AMD EPYC).", "r²SCAN single point, 2 runs (6 atoms): 6 s (60 k-points) and 11 s (256 k-points) on 4 vCPUs (AMD EPYC).", "r²SCAN single point with band energies, 2 runs (6 atoms, 60 k-points): 7 s (bands at 42 k-points) and 13 s (bands at 140 k-points) on 4 vCPUs (AMD EPYC).", "r²SCAN+SOC single point with band energies (6 atoms, 60 k-points, with a search for the band edges over many further k-points): 9 s on 16 vCPUs (AMD EPYC).", "Together these used 10 vCPU-minutes.", "Of these, the runs added for a study of the band edges with spin–orbit coupling (methods run: r²SCAN, r²SCAN+SOC) used 4.9 vCPU-minutes.", "A calculation may also rest on runs that weren't added for it."]}}